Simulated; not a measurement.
{"formula": "Cs3PaS8", "space_group": "I-42m", "property": "relaxed structure and formation energy", "method": {"name": "r²SCAN+rVV10", "program": "dft", "known_error": "On compounds of Pa to Cm in our tests, with or without rVV10, it missed over 50 measured formation enthalpies by 0.07 to 0.08 eV per atom and 147 volumes by 2.2% on average. Its competing phases and elements may have used any of our builds. Put on one zero, their energies agreed within 0.13 meV per atom in nine of ten, but about one magnetic run in fifty ended in another state."}, "notes": ["A learned potential took the relaxation's first steps, and DFT finished it. No distortion of lower symmetry was looked for, except any that an order of spins or orbitals brings, so the crystal may be unstable against one.", "The values with spin–orbit coupling rest on a further run, with no atom moved. All the others leave it out. With Pa to Cm we haven't tested the coupling's effect on the formation energy against measurement, and it can differ much between functionals and between programs.", "The hull is built from a list of measured and predicted phases of these elements, in the same method. Most of those were relaxed by a learned potential and then loosely by DFT, which in a few left the potential's cell as it was.", "In our tests the cohesive energies of Th to Cm missed by up to 1 eV per atom.", "A label such as Cs1 counts that element's sites, in the structure's order.", "The formation energy is relative to bcc Cs, tetragonal Pa and orthorhombic S₈.", "Our list of phases has no other structure of this formula, so none was compared.", "Few compounds of Pa have been made, so a missing competing phase is likelier than usual.", "Protactinium has no stable isotope, so this crystal is radioactive.", "The gap in r²SCAN+rVV10 is typically 20 to 30% too narrow, by our tests.", "With spin–orbit coupling a gap in r²SCAN+rVV10 is usually too narrow, so it needn't be nearer the real one than the gap without."], "structure": {"cell": {"a": 8.846, "c": 9.708}, "sites": [["Cs", "2a", 0, 0, 0], ["Cs", "4d", 0, 0.5, 0.25], ["Pa", "2b", 0, 0, 0.5], ["S", "8i", 0.1393, 0.1393, 0.2899], ["S", "8i", 0.2171, 0.2171, 0.4802]], "relaxed_in": "r²SCAN+rVV10", "before_relaxation": {"source": "a guess, made by putting other elements into another crystal's structure, and relaxing or resizing it with learned potentials", "space_group": "I-42m", "cell": {"a": 9.034, "c": 10.119}, "sites": [["Cs", "2a", 0, 0, 0], ["Cs", "4d", 0, 0.5, 0.25], ["Pa", "2b", 0, 0, 0.5], ["S", "8i", 0.1372, 0.1372, 0.2977], ["S", "8i", 0.2134, 0.2134, 0.4797]]}}, "values": {"formation_energy_eV_per_atom": -1.238, "energy_above_hull_meV_per_atom": 0, "cohesive_energy_eV_per_atom": 4.06, "band_gap_eV": 1.85, "gap_is_direct": false, "least_direct_gap_eV": 1.92, "density_g_per_cm3": 3.87, "volume_Å3_per_atom": 31.65, "magnetic_order": "none", "formation_energy_with_spin_orbit_eV_per_atom": -1.243, "band_gap_with_spin_orbit_eV": 1.66, "least_direct_gap_with_spin_orbit_eV": 1.69, "dimensions_of_bonding": 3, "is_polar": false, "nearest_neighbours_Å": {"S–S": 2.09, "Pa–S": 2.68, "Cs–S": 3.31}, "neighbours": {"Cs1": "8 S (4 at 3.31 and 4 at 3.54 Å)", "Cs2": "12 S (4 at 3.44, 4 at 3.87 and 4 at 4.10 Å)", "Pa": "8 S (4 at 2.68 and 4 at 2.72 Å)", "S1": "1 S at 2.09 Å, 1 Pa at 2.68 Å and 3 Cs (1 at 3.31 and 2 at 3.44 Å)", "S2": "1 S at 2.09 Å, 1 Pa at 2.72 Å and 5 Cs (1 at 3.54, 2 at 3.87 and 2 at 4.10 Å)"}, "lowest_mixture_of_other_formulas": [{"formula": "Cs2S5", "space_group": "P2_12_12_1", "share_of_atoms": 0.583, "formation_energy_eV_per_atom": -0.779, "structure_is_from": "the Materials Project"}, {"formula": "CsPaS3", "space_group": "Pm-3m", "share_of_atoms": 0.417, "formation_energy_eV_per_atom": -1.846, "structure_is_from": "Alexandria"}], "energy_above_that_mixture_meV_per_atom": -15}, "notes_on_the_results": {"notes": ["No moments survive from a start with parallel spins.", "The band gap is indirect, from the zone-boundary point k = (0.5, 0.5, 0) to Γ. The least direct gap lies at the zone-boundary point k = (0.5, 0.5, 0). Here k is in the reciprocal axes of the conventional cell."]}, "run_times": {"relaxation_and_ground_state": ["The learned potential PET-MAD, first guess at the structure, which DFT may not use (12 atoms): 9 s on 4 vCPUs (AMD EPYC).", "r²SCAN+rVV10 single point, 3 runs (12 atoms): from 5 s (16 k-points) to 19 s (5×5×5 k-mesh) on 4 vCPUs (Intel Xeon), summing to 41 s.", "r²SCAN+rVV10 relaxation (12 atoms, 3×3×3 k-mesh, 6 steps): 16 s on 4 vCPUs (Intel Xeon).", "r²SCAN+rVV10 single point with band energies (12 atoms, 3×3×3 k-mesh, bands at 38 k-points): 6 s on 16 vCPUs (AMD EPYC).", "r²SCAN+rVV10 single point with band energies (12 atoms, 3×3×3 k-mesh, bands at 22 k-points): 16 s on 4 vCPUs (Intel Xeon).", "r²SCAN+rVV10+SOC single point with band energies, 2 runs (12 atoms, 16 k-points): 7 s (bands at 9 k-points) and 9 s (with a search for the band edges over many further k-points) on 16 vCPUs (AMD EPYC).", "Together these used 11 vCPU-minutes."]}}